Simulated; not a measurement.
{"formula": "C12H17N3O3", "space_group": "P-1", "property": "band gap", "method": {"name": "HSE06, without phonons or spin–orbit coupling, but for the values that name the coupling", "program": "dft", "known_error": ""}, "notes": ["HSE06's band edges were sought on its k-mesh, at points where the ground state's bands lie at or near their edges, and where its own levels pointed to a narrower gap. So a place that symmetry doesn't fix is usually taken from those bands, and is only rough.", "Coordinates of k are in the reciprocal axes of the conventional cell."], "structure": {"cell": {"a": 4.829, "b": 10.752, "c": 11.828, "alpha": 75.87, "beta": 82.61, "gamma": 88.3}, "sites": [["C", "2i", 0.0297, 0.0377, 0.2222], ["C", "2i", 0.111, 0.9897, 0.3453], ["C", "2i", 0.3242, 0.882, 0.3503], ["C", "2i", 0.3038, 0.8054, 0.8727], ["C", "2i", 0.3059, 0.8648, 0.9669], ["C", "2i", 0.3181, 0.398, 0.2892], ["C", "2i", 0.344, 0.2812, 0.9546], ["C", "2i", 0.3493, 0.3462, 0.0432], ["C", "2i", 0.3746, 0.4909, 0.3596], ["C", "2i", 0.3889, 0.8195, 0.474], ["C", "2i", 0.475, 0.6949, 0.8725], ["C", "2i", 0.4787, 0.8223, 0.052], ["H", "2i", 0.0767, 0.0434, 0.5933], ["H", "2i", 0.0777, 0.0392, 0.8007], ["H", "2i", 0.1079, 0.7909, 0.735], ["H", "2i", 0.2173, 0.0623, 0.1581], ["H", "2i", 0.1708, 0.9458, 0.9715], ["H", "2i", 0.2471, 0.8089, 0.3117], ["H", "2i", 0.1966, 0.0696, 0.3726], ["H", "2i", 0.208, 0.7675, 0.5279], ["H", "2i", 0.2174, 0.4289, 0.0453], ["H", "2i", 0.2587, 0.4619, 0.4472], ["H", "2i", 0.2941, 0.584, 0.3158], ["H", "2i", 0.2688, 0.5982, 0.7743], ["H", "2i", 0.4036, 0.4996, 0.6348], ["H", "2i", 0.4492, 0.8909, 0.5183], ["H", "2i", 0.5167, 0.9201, 0.2948], ["H", "2i", 0.4795, 0.8679, 0.1238], ["H", "2i", 0.4388, 0.2483, 0.5283], ["O", "2i", -0.0013, 0.4131, 0.8764], ["O", "2i", 0.0839, 0.3517, 0.2964], ["O", "2i", 0.1597, 0.2659, 0.7887], ["N", "2i", 0.1528, 0.8519, 0.7837], ["N", "2i", 0.1579, 0.3223, 0.8684], ["N", "2i", 0.4605, 0.6278, 0.7845]], "relaxed_in": "r²SCAN+rVV10", "starting_structure": "a measured one from the Crystallography Open Database"}, "values": {"band_gap_eV": 2.76, "gap_type": "indirect, but nearly direct", "valence_top_at": "near k = (0.33, 0.29, 0.12)", "conduction_bottom_at": "zone-boundary point k = (0.5, −0.5, 0)", "least_direct_gap_eV": 2.78, "least_direct_gap_at": "zone-boundary point k = (0.5, −0.5, 0)", "band_gap_with_spin_orbit_eV": 2.76}, "ground_state": {"method": "r²SCAN+rVV10", "program": "dft", "energy_above_hull_meV_per_atom": 226, "band_gap_eV": 2.06, "magnetic_order": "none"}, "notes_on_the_results": {"notes": ["At their nearest, the two edges' k-points lie 0.28 Å⁻¹ apart.", "Spin–orbit coupling doesn't change the gap in r²SCAN on this structure, and so is taken not to change HSE06's.", "The remaining notes are on the crystal's structure and ground state.", "Its volume ends 7% smaller than in the measured structure from which it began. The calculation leaves out thermal and zero-point expansion."]}, "run_times": {"this_property": ["HSE06 single point with band energies (70 atoms, 20 k-points, bands at 7 k-points): 41 s on 32 vCPUs (Intel Xeon).", "r²SCAN single point, 2 runs (70 atoms): 4 s (20 k-points) and 12 s (72 k-points) on 16 vCPUs (AMD EPYC).", "r²SCAN single point with band energies, 2 runs (70 atoms, 20 k-points): 12 s (bands at 76 k-points) and 15 s (bands at 38 k-points) on 16 vCPUs.", "r²SCAN+SOC single point with band energies (70 atoms, 20 k-points, with a search for the band edges over many further k-points): 34 s on 16 vCPUs (Intel Xeon).", "Together these used 42 vCPU-minutes.", "Of these, the runs added for a study of the band edges with spin–orbit coupling (methods run: r²SCAN, r²SCAN+SOC) used 21 vCPU-minutes.", "A calculation may also rest on runs that weren't added for it."]}}